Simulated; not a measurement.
{"formula": "InMoO4", "space_group": "Cmmm", "property": "surface energy and band edges", "of": {"face": "(1 0 0)", "termination": "O, with InMoO2 at 1.89 Å beneath it as cut"}, "method": {"name": "r²SCAN+U (U = 2.7 eV on Mo) on a slab, with HSE06 for the band edges that are marked so", "program": "dft", "known_error": "Magnets with a gap are untested, and on ten faces of other crystals ionisation energies were on average 0.8 eV too low in r²SCAN and 0.4 eV off in HSE06, and up to 1.7 and 1.1 too low. No slab in those tests had a U."}, "notes": ["Those differ slightly, which adds to the error of any difference between the runs, and can by itself fail a check.", "The slab was started in the crystal's magnetic order, and no other was tried at the face.", "The band edges are the crystal's own, and leave out the face's states in the gap.", "The moments are sizes, for each element's outermost atoms, however deep those lie. Each is within a sphere whose radius is about 0.4 of its atom's shortest bond, so a change in that bond at the face changes the value by that alone.", "The cut isn't flat, but goes round some atoms.", "The cut breaks 18.4 In–O (2.15 Å) bonds per nm², for the two new faces together.", "In the slab's middle, the orbitals that have a U started from the crystal's own filling. Near its faces they went on from a thinner slab's, which had started from that too. The free atoms were slightly shaken. The outer ions' other fillings weren't searched, and one may lie lower.", "The slab is bare and stoichiometric. A learned potential (PET-OMat) chose its cut and starting positions, from which r²SCAN+U relaxed it, with its middle held. A reconstruction may have been missed.", "The remaining notes are on the crystal's structure and ground state.", "The gap in r²SCAN+U may be too narrow, but a U on Mo or W can also open a gap in a crystal that is really a metal.", "r²SCAN+U can choose the wrong magnetic order, or give one to a crystal that really has none.", "A U can give moments to a compound with one d electron that really has none, as it does the metal SrVO₃, and VO₂, whose ions really pair."], "caution": "Some of these results are doubtful; see the notes after them.", "structure": {"cell": {"a": 6.645, "b": 6.781, "c": 3.209}, "sites": [["In", "2a", 0, 0, 0], ["Mo", "2c", 0.5, 0, 0.5], ["O", "4h", 0.2156, 0, 0.5], ["O", "4i", 0, 0.3165, 0]], "relaxed_in": "r²SCAN+U (U = 2.7 eV on Mo)", "starting_structure": "a calculated one from the Alexandria database", "slab": {"atoms": 36, "thickness_A": 19.9, "surface_cell": {"a": 3.21, "b": 6.78, "gamma": 90.0}}}, "values": {"surface_energy_J_per_m2": 1.67, "ionisation_energy_eV": 6.94, "electron_affinity_eV": 5.36, "ionisation_energy_hse06_eV": 7.04, "electron_affinity_hse06_eV": 5.09, "gap_at_face_eV": 0.73, "empty_surface_states_below_conduction_bottom_eV": 0.86, "tensile_surface_stress_averaged_over_directions_N_per_m": 1.2, "outer_atoms_move_out_from_slab_middle_A": {"O": 0.08}, "moment_within_spheres_of_topmost_atoms_μB": {"Mo": 0.44}, "their_moment_within_spheres_in_the_crystal_μB": {"Mo": 0.56}}, "ground_state": {"method": "r²SCAN+U", "program": "dft", "energy_above_hull_meV_per_atom": 8, "magnetic_order": "ferromagnetic", "kind_of_order_is_decided_in_this_method": false}, "notes_on_the_results": {"notes": ["The surface energy isn't converged with thickness, or else the two slabs' spins or orbitals are in different states: a thinner slab gives 1.47 J/m².", "In HSE06 the crystal and the slab may have their open shells in different states, so its band edges are less sure.", "The surface stress isn't converged with thickness: a thinner slab gives 2.9 N/m.", "The remaining notes are on the crystal's structure and ground state.", "The magnetic order is undecided, since the lowest states are too close to rank with confidence.", "The gap depends on the order: in r²SCAN+U and on the same k-points, another state, with opposed spins and no net moment, has a gap that is 0.22 eV wider.", "A U works against bonds between atoms of Mo or W, and favours moments in their place: in our tests with r²SCAN, it removed the pairs of MoO₂'s measured structure, and took the real La₂Mo₂O₇ from 9 to 67 meV per atom above the hull. Here such atoms have moments and lie near enough to bond, so those moments, the structure and any gap may be false, and the crystal may seem more stable than it is."]}, "run_times": {"this_property": ["The learned potential PET-OMat, first guess at the structure, which DFT may not use (6 atoms): 7 s on 4 vCPUs (AMD EPYC).", "The learned potential PET-OMat, screening and relaxations of candidate slabs, 4 runs (at most 96 atoms): from 43 s (1 face) to 4.1 min (13 faces) on 16 vCPUs, summing to 7.6 min.", "r²SCAN+U relaxation in a fixed cell, 11 runs (spin-polarised): from 14 s (6 atoms, 200 k-points, 5 steps) to 5.9 min (72 atoms, 16 k-points, cell with vacuum, 11 steps) on 16 vCPUs (AMD EPYC), summing to 15 min.", "r²SCAN+U single point, 6 runs (spin-polarised): from 7 s (6 atoms, 168 k-points) to 23 s (12 atoms, 96 k-points) on 4 vCPUs (AMD EPYC), summing to 90 s.", "r²SCAN+U single point, 11 runs (spin-polarised): from 14 s (24 atoms, 9 k-points, cell with vacuum) to 5.1 min (96 atoms, 8 k-points, cell with vacuum) on 16 vCPUs (AMD EPYC), summing to 16 min.", "r²SCAN+U single point (96 atoms, 54 k-points, spin-polarised, cell with vacuum): 11 min on 32 vCPUs (AMD EPYC).", "r²SCAN+U single point with band energies, 3 runs (spin-polarised, cell with vacuum): from 1.8 min (36 atoms, 20 k-points, bands at 38 k-points) to 3.9 min (72 atoms, 25 k-points, bands at 20 k-points) on 16 vCPUs (AMD EPYC), summing to 8.4 min.", "r²SCAN+U single point with band energies (6 atoms, 147 k-points, bands at 1 k-point, spin-polarised): 6 s on 4 vCPUs (AMD EPYC).", "HSE06 single point with band energies (6 atoms, 147 k-points, bands at 4 k-points, spin-polarised): 16 s on 16 vCPUs (AMD EPYC).", "PBEsol+U single point, 2 runs (6 atoms, 45 k-points, spin-polarised): 3 to 5 s each on 4 vCPUs.", "PBEsol+U search for the lowest filling of the orbitals (6 atoms, 45 k-points, spin-polarised, light settings): 4 s on 4 vCPUs (Intel Xeon 6975P-C).", "HSE06 single point with band energies (6 atoms, 147 k-points, bands at 4 k-points, spin-polarised): 60 s on 16 vCPUs (AMD EPYC).", "HSE06 single point, 3 runs (spin-polarised, cell with vacuum): from 9.1 min (24 atoms, 9 k-points) to 42 min (48 atoms, 9 k-points) on 16 vCPUs (AMD EPYC), summing to 91 min.", "Together these used 43 vCPU-hours.", "These runs were for 4 cuts of its faces together."]}}